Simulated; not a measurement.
{"formula": "ScMg2Ir2", "space_group": "Cmmm", "property": "Bader charges", "method": {"name": "r²SCAN, with Bader's analysis of the density", "program": "our DFT code", "known_error": "In our tests on over 100 crystals, our DFT code's and VASP's mean charges of an element differed by 0.01 e in the median, and by about 0.3 e at most, in perchlorates, where our DFT code's match a calculation with all the electrons."}, "notes": ["A Bader charge is not an oxidation state: in a salt it's usually smaller, and in an alloy it also counts how the atoms share the space.", "Our own script averages the atoms' charges, and gives any maximum of the density on a bond between two like atoms of a non-metal or metalloid to those atoms.", "Electrons between the atoms, as in an electride, count as an atom's unless the density has a maximum there.", "The values leave out spin–orbit coupling."], "values": {"mean_charges_e": {"Sc": 1.62, "Mg": 1.36, "Ir": -2.17}, "mean_basin_volumes_Å3": {"Sc": 9.3, "Mg": 9.4, "Ir": 30.8}}, "structure": {"cell": {"a": 3.154, "b": 18.209, "c": 3.124}, "sites": [["Sc", "2a", 0, 0, 0], ["Mg", "4i", 0, 0.1719, 0], ["Ir", "4j", 0, 0.4099, 0.5]], "relaxed_in": "r²SCAN", "starting_structure": "a calculated one from the Alexandria database"}, "ground_state": {"method": "r²SCAN", "program": "our DFT code", "energy_above_hull_meV_per_atom": 93, "magnetic_order": "none"}, "run_times": {"this_property": ["Our DFT code, r²SCAN single point with Bader charges (5 atoms, 960 k-points): 16 s on 4 vCPUs (AMD EPYC)."]}}